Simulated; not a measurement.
{"formula": "TaCoRuGa", "space_group": "F-43m", "property": "magnetic moments under pressure", "method": {"name": "r²SCAN, from cells of slightly less and more volume with the shape and atoms relaxed, at 0 K", "program": "dft", "known_error": "In our tests of r²SCAN on three strongly magnetic metals, the net moment's fall with pressure was within 12% of the measured one in two of them, but three times too small in YFe₂, and in 29 crystals whose d ln m/d ln V was 1 or more, another meta-GGA found no magnetic order in half, and typically differed by a factor of two in the rest."}, "notes": ["The values leave out spin–orbit coupling.", "The remaining notes are on the crystal's structure and ground state.", "r²SCAN puts the magnetic metals Cr, Fe and Co too low in energy beside many of their compounds, so one that has been made can seem unstable, most of all where that element is among its competing phases.", "r²SCAN can give a metal moments that are too large, or that the real one lacks, and can choose the wrong order."], "values": {"log_moment_slope_with_log_volume": 1.41, "hydrostatic_bulk_modulus_GPa": 229}, "structure": {"cell": {"a": 6.06}, "sites": [["Ta", "4a", 0, 0, 0], ["Co", "4c", 0.25, 0.25, 0.25], ["Ru", "4d", 0.75, 0.75, 0.75], ["Ga", "4b", 0.5, 0.5, 0.5]], "relaxed_in": "r²SCAN", "starting_structure": "a calculated one from the Open Quantum Materials Database"}, "ground_state": {"method": "r²SCAN", "program": "dft", "energy_above_hull_meV_per_atom": 76, "magnetic_order": "antiferromagnetic"}, "notes_on_the_results": {"notes": ["With 2% less and more volume (steps of 0.02 in ln V), and the shape and atoms relaxed, in the same magnetic order, the pressure changes by +4.79 and −4.38 GPa, which is a bulk modulus of 229 GPa.", "The integral of the spin density's size, which is 0.46 μB per atom, changes by −2.80% when squeezed and by +2.85% when stretched, so d ln m/d ln V is 1.41."]}, "run_times": {"this_property": ["r²SCAN relaxation in a fixed cell, 5 runs (8 atoms, 768 k-points, spin-polarised, 1 step): 21 to 30 s each on 16 vCPUs (Intel Xeon), summing to 2.0 min."]}}